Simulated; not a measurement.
{"formula": "CdZn2(BO3)2", "space_group": "P1", "property": "orbital make-up of the electronic states", "method": {"name": "r²SCAN, with Löwdin's projections of the states", "program": "our DFT code", "known_error": "In our tests on 61 crystals, our DFT code and VASP agreed within 0.05 eV on a centre and 1 point on a share nine times in ten, but another choice of orbitals often changes a share by 10 to 60% of itself, and typically moves a centre by 0.1 eV, or by 0.3 for an early metal's d and 0.7 for a metal's p."}, "notes": ["Our DFT code projects the states on free atoms' orbitals, made orthogonal by Löwdin's method, and our own script averages over energy, so counts and shares are approximate.", "A shell's centre is the mean energy of the middle 80% of its filled states, over all its element's atoms, and its marks are the means around their 10% and 90% points. Its count includes its share of the bonds, so a formally empty shell has one too.", "What a shell has below the lowest energy that is counted, as in the 2s bands of N, O and F, is left out, so its count can be short.", "In our tests against measurement (in arXiv:1505.05245 and arXiv:2007.11150), r²SCAN put the d states of Zn and Cd 1.6 to 3.2 eV too high.", "Energies are from the valence-band top, and states are counted down to −12 eV, or −17 for Cd 4d and Zn 3d. A shell may have gaps between its marks, so its centre is a mean and needn't be a level. Weight in a distant band can pull a mark far out, and the centre too.", "The shares of the highest filled and the lowest empty state are means over any states that are degenerate with them. Those within 0.3 eV can differ, since a flatter band nearby can outweigh that state.", "The remaining notes are on the crystal's structure and ground state.", "The gap in r²SCAN is typically 20 to 30% too narrow, by our tests."], "caution": "Some of these results are doubtful; see the notes after them.", "values": {"filled_shells": {"Cd 4d": {"electrons_per_atom": 9.9, "centre_eV": -6.54, "lower_mark_eV": -7.3, "upper_mark_eV": -4.4}, "Zn 3d": {"electrons_per_atom": 9.9, "centre_eV": -4.41, "lower_mark_eV": -5.8, "upper_mark_eV": -2.4}, "B 2p": {"electrons_per_atom": 1.0, "centre_eV": -4.76, "lower_mark_eV": -6.7, "upper_mark_eV": -2.4}, "O 2p": {"electrons_per_atom": 5.1, "centre_eV": -3.25, "lower_mark_eV": -6.7, "upper_mark_eV": -0.7}}, "shares_within_0.3_eV_of_the_valence_band_top_percent": {"O 2p": 86, "Zn 3d": 9, "Cd 4d": 3, "the rest": 2}, "shares_within_0.3_eV_of_the_conduction_band_bottom_percent": {"O 2p": 6, "the rest": 93}, "shares_of_the_highest_filled_state_percent": {"O 2p": 87, "Zn 3d": 8, "Cd 4d": 3, "the rest": 2}, "shares_of_the_lowest_empty_state_percent": {"O 2p": 3, "the rest": 96}}, "structure": {"cell": {"a": 6.121, "b": 6.2, "c": 6.626, "alpha": 80.09, "beta": 81.93, "gamma": 84.8}, "sites": [["Cd", "1a", 0, 0, 0], ["Cd", "1a", 0.2965, 0.3002, 0.2889], ["Zn", "1a", 0.1722, 0.4855, 0.7982], ["Zn", "1a", 0.4791, 0.7947, 0.2081], ["Zn", "1a", 0.6784, 0.5868, 0.7007], ["Zn", "1a", 0.835, 0.094, 0.5127], ["B", "1a", 0.0334, 0.6751, 0.4], ["B", "1a", 0.299, 0.9043, 0.6152], ["B", "1a", 0.5348, 0.1624, 0.8749], ["B", "1a", 0.793, 0.4227, 0.1317], ["O", "1a", 0.0993, 0.0115, 0.6711], ["O", "1a", 0.1122, 0.4877, 0.5173], ["O", "1a", 0.1522, 0.7451, 0.2109], ["O", "1a", 0.326, 0.239, 0.9546], ["O", "1a", 0.3772, 0.7237, 0.7473], ["O", "1a", 0.4189, 0.9751, 0.4283], ["O", "1a", 0.5963, 0.4953, 0.2298], ["O", "1a", 0.6395, 0.9865, 0.985], ["O", "1a", 0.6355, 0.2682, 0.6891], ["O", "1a", 0.8371, 0.7804, 0.4712], ["O", "1a", 0.8674, 0.5161, 0.9315], ["O", "1a", 0.9185, 0.2475, 0.2294]], "relaxed_in": "r²SCAN", "starting_structure": "a calculated one from the Materials Project"}, "ground_state": {"method": "r²SCAN", "program": "our DFT code", "energy_above_hull_meV_per_atom": 32, "magnetic_order": "none"}, "notes_on_the_results": {"notes": ["The rest of the states lies in shells that aren't named, such as most elements' outer s, or in no orbital, as between the atoms. At the conduction-band bottom it is so large that the named shells are a poor description. Most metals' empty p shells aren't projected on, so their neighbours' counts and shares take in part of that weight.", "The remaining notes are on the crystal's structure and ground state.", "The crystal's relaxation moved far from the starting structure."]}, "run_times": {"this_property": ["Our DFT code, r²SCAN single point with density of states (22 atoms, 4×4×4 k-mesh, 9×9×9 k-mesh for the density of states): 2.9 min on 16 vCPUs (Intel Xeon)."]}}